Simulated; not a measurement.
{"formula": "SnNb2O6", "space_group": "C2/c", "property": "relaxed structure and ground state", "method": {"name": "PBE", "program": "VASP 6.6.1", "in_general": "The crystal is relaxed with density functional theory in VASP, a plane-wave PAW code, using PBE, a GGA functional, with spin. DFT starts from a learned potential's guess (PET-MAD or PET-OMat) where that lies near the starting structure, and from the starting structure too where the guess goes far. A few collinear magnetic orders are tried wherever a moment survives, and the relaxation keeps the starting symmetry unless such an order lowers it. All this is at 0 K, for perfectly ordered crystals, without zero-point energy, spin–orbit coupling, a Hubbard U or long-range dispersion forces. VASP gives the energies, forces and stresses, and our own optimiser moves the atoms and the cell, with the stress corrected for the finite cutoff."}, "structure": {"cell": {"a": 17.356, "b": 4.922, "c": 5.671, "beta": 92.12}, "sites": [["Sn", "4e", 0, 0.2272, 0.25], ["Nb", "8f", 0.1705, 0.242, 0.6725], ["O", "8f", 0.0738, 0.0821, 0.5938], ["O", "8f", 0.1435, 0.4677, 0.9156], ["O", "8f", 0.2196, 0.0544, 0.3528]], "relaxed_in": "PBE", "starting_structure": "a measured one from the Crystallography Open Database", "before_relaxation": {"space_group": "C2/c", "cell": {"a": 17.093, "b": 4.877, "c": 5.558, "beta": 90.85}, "sites": [["Sn", "4e", 0, 0.2405, 0.25], ["Nb", "8f", 0.1699, 0.2419, 0.6723], ["O", "8f", 0.0731, 0.0799, 0.5987], ["O", "8f", 0.1426, 0.4581, 0.9308], ["O", "8f", 0.2192, 0.0632, 0.3527]]}}, "values": {"volume_Å3_per_atom": 13.45, "density_g_per_cm3": 5.5, "formation_energy_eV_per_atom": -2.376, "band_gap_eV": 1.91, "least_direct_gap_eV": 2.0, "magnetic_order": "none"}, "measured": ["Measured at an unlisted temperature: a = 17.093 Å, b = 4.877 Å, c = 5.558 Å and β = 90.85° (Ercit and Černý, The Canadian Mineralogist 26, 899, 1988; COD 9004194). The relaxed volume is 4.5% larger. In the measured cell, the relaxed fractional coordinates put every atom within 0.10 Å of its measured place."], "notes_on_the_results": {"notes": ["Relaxed SnNb₂O₆: space group C2/c, 18 atoms in the primitive cell, 13.45 Å³ per atom, 5.50 g/cm³", "Neighbours: Sn has 4 O (2 at 2.20 and 2 at 2.40 Å) [SnO₄, all to one side, with angles of 77, 80, 92 and 145°]. Nb has 6 O at 1.84 to 2.23 Å [NbO₆ octahedron, uneven bonds, angles 77 to 100°]. O1 has 1 Nb at 1.89 Å and 2 Sn at 2.20 and 2.40 Å. O2 has 2 Nb at 1.84 and 2.08 Å (152° apart). O3 has 3 Nb (1 at 1.96, 1 at 2.16 and 1 at 2.23 Å). The shortest Nb–Nb distance is 3.44 Å, Sn–Sn 3.61 Å and Sn–Nb 3.74 Å.", "Formation energy: −2.376 eV per atom, from grey Sn (space group Fd-3m), bcc Nb (space group Im-3m) and O₂ molecules.", "Magnetism: no moments survive from a start with parallel spins.", "Band gap (PBE): 1.91 eV, indirect, from the zone-boundary point k = (1, 0, 0) to a point near k = (0.99, 0.27, −0.16). The least direct gap is 2.00 eV, at a point near k = (0.98, 0.22, 0.06). Here k is in the reciprocal axes of the conventional cell."]}, "run_times": {"this_calculation": ["VASP, PBE single point, 2 runs (18 atoms): 56 s (25 k-points, spin-polarised, light settings) and 81 s (100 k-points) on 32 vCPUs (Intel Xeon).", "The learned potential PET-OMat, finite-difference Hessian to precondition DFT's relaxation (18 atoms): 9 s on 4 vCPUs (Intel Xeon).", "VASP, PBE relaxation (18 atoms, 25 k-points, 4 steps): 99 s on 32 vCPUs (Intel Xeon).", "VASP, PBE single point with band energies (18 atoms, 36 k-points, bands at 124 k-points): 3.5 min on 32 vCPUs (Intel Xeon).", "Together these used 4.0 vCPU-hours."]}}